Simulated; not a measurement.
{"formula": "Ag2CrV2S6", "space_group": "C2/m", "property": "band gap", "method": {"name": "HSE06, without phonons or spin–orbit coupling", "program": "dft", "known_error": "In our tests on 44 magnetic insulators of 3d metals, HSE06 missed the measured gap, mostly an edge of absorption, by 0.7 eV on average, and was usually too wide."}, "notes": ["Whether the gap is direct is judged in the zone of the magnetic cell, which is twice as large as the crystal's primitive cell and folds its bands.", "HSE06 can open a false gap in a magnetic chalcogenide, pnictide or intermetallic compound of V, Cr, Fe, Co or Ni that is really a metal, or make a real gap far too wide: in one of our tests three times the measured one.", "The remaining notes are on the crystal's structure and ground state.", "r²SCAN can choose the wrong magnetic order, or give one to a crystal that really has none."], "caution": "The crystal's structure or ground state is in some doubt; see the notes after the results.", "values": {"band_gap_eV": 0.78, "gap_type": "indirect", "least_direct_gap_eV": 1.03}, "structure": {"cell": {"a": 5.839, "b": 10.261, "c": 7.54, "beta": 104.27}, "sites": [["Ag", "4g", 0, 0.1646, 0], ["Cr", "2c", 0, 0, 0.5], ["V", "4h", 0, 0.3583, 0.5], ["S", "4i", 0.3922, 0, 0.703], ["S", "8j", 0.1058, 0.1708, 0.3228]], "relaxed_in": "r²SCAN", "starting_structure": "a calculated one from the Alexandria database"}, "ground_state": {"method": "r²SCAN", "program": "dft", "energy_above_hull_meV_per_atom": 34, "band_gap_eV": 0.22, "magnetic_order": "antiferromagnetic"}, "notes_on_the_results": {"notes": ["The remaining notes are on the crystal's structure and ground state.", "Calculated moments can open a gap as narrow as this crystal's in one that is really a metal, as r²SCAN's do in TaSe₂, though a real gap may also be wider."]}, "run_times": {"this_property": ["HSE06 single point with band energies, 2 runs (22 atoms, 20 k-points, bands at 11 k-points, spin-polarised): 39 to 55 s each on 16 vCPUs (AMD EPYC).", "PBEsol+U single point, 6 runs (22 atoms, 6 k-points, spin-polarised): 8 to 24 s each on 4 vCPUs (AMD EPYC), summing to 95 s.", "PBEsol+U search for the lowest filling of the orbitals (22 atoms, 6 k-points, spin-polarised, light settings): 6.7 min on 4 vCPUs (AMD EPYC).", "Together these used 58 vCPU-minutes."]}}